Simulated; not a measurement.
{"formula": "Bi2W2O9", "space_group": "Pbcn", "property": "point defect", "of": {"defect": "interstitial H"}, "method": {"name": "r²SCAN supercell at one k-point, searched from several starting structures in PBEsol, corrected for its size, and set against HSE06's band edges", "program": "VASP 6.6.1, with our DFT code for the band edges and the permittivity, and pydefect 0.10.1 for the correction", "known_error": "This sort of defect wasn't checked systematically, but donors' levels deeper than 0.1 eV were 0.4 eV from measured ones on average, and anion vacancies' 0.6 eV; formation energies were 0.5 eV off for Schottky and Frenkel pairs, nearly all in halides, and a like calculation of neutral oxygen vacancies was 0.8 eV off."}, "notes": ["Charges from +1 to −1 were calculated, in a supercell of 208 atoms whose images lie 10.9 Å apart. There, at one mean-value k-point, away from Γ, VASP relaxed eleven defect structures with PBEsol, and then, with r²SCAN, the best at each charge that the defect held. A relaxation stops, often at its first step in the second functional, once it is predicted to gain under 4 meV more in the first or 8 meV in the second, and that gain is counted. One that runs out of steps may have up to 50 meV left. The size correction (after Kumagai and Oba) uses a static permittivity of 31 to 56 by axis.", "Only its likeliest places were calculated, so a lower one may have been missed. Only the nearest neighbours are listed, so longer bonds may be left out. In such a compound of Bi and W, HSE06's gap may be too wide as well as too narrow, and the levels' depths err with it. The edges' error also passes into the formation energies of charged states, and of those with a shallow or localised carrier."], "caution": "Some of these results are doubtful; see the notes after them.", "values": {"host_band_gap_eV": 3.57, "stable_charges": null, "transition_levels": [{"charges": "+1/0", "above_valence_band_eV": null, "below_conduction_band_eV": null}, {"charges": "0/-1", "above_valence_band_eV": null, "below_conduction_band_eV": null}], "formation_energy_with_fermi_level_at_valence_band_top_eV": {"+1": -1.91, "0": null, "-1": 4.66}, "formation_energy_with_fermi_level_in_mid_gap_eV": -0.12, "growth_for_these_energies": {"favours_the_defect": "most", "chemical_potentials_from_elements_at_0_K_eV": {"H": -0.71}, "in_equilibrium_with": ["H₂ gas at 1000 K and 1 bar"]}, "unpaired_electrons": {"+1": 0, "0": 1, "-1": 0}}, "structure": {"cell": {"a": 23.837, "b": 5.437, "c": 5.458}, "sites": [["Bi", "8d", 0.1963, 0.2282, 0.134], ["W", "8d", 0.0764, 0.2543, 0.6666], ["O", "4c", 0, 0.6911, 0.25], ["O", "8d", 0.0655, 0.0423, 0.4256], ["O", "8d", 0.0879, 0.4695, 0.9937], ["O", "8d", 0.1514, 0.1809, 0.7269], ["O", "8d", 0.2498, 0.0121, 0.414]], "relaxed_in": "r²SCAN", "starting_structure": "a measured one from the Crystallography Open Database"}, "ground_state": {"method": "r²SCAN", "program": "our DFT code", "energy_above_hull_meV_per_atom": 0, "magnetic_order": "none"}, "notes_on_the_results": {"notes": ["Aligned by the mean electrostatic potential, HSE06's valence-band top lies 0.51 eV below r²SCAN's, and its conduction-band bottom 0.33 eV above r²SCAN's, whose gap is 2.73 eV with the supercell's settings. These values leave out spin–orbit coupling, which narrows the ground state's gap by 0.09 eV. Unless it is said below, a deep level stays put while those edges move, so its depth changes by that edge's shift.", "At a charge of −1 the electron has a wide orbital made of the band's own states, so that electron's energy is counted from the conduction-band bottom, and moves with it from r²SCAN to HSE06.", "At a charge of +1, it has 1 O at 0.98 Å. At a charge of −1, it has 1 O at 0.99 Å. At a charge of 0 the defect has the localised electron. 23% of its orbital is on one W, with 40% in all on four more W, up to 5.4 Å away. The first W's 6 bonds to O, of 1.77 to 2.13 Å, change by between −0.07 and +0.10 Å.", "The following capture's numbers are only for information, and aren't settled, since the energy of one of its two charges isn't. At a charge of 0 the defect can capture a hole from the valence-band top, which frees 3.20 eV. The atoms then move, by 2.7 amu^½ Å in mass-weighted distance, and give 0.48 eV to phonons, so the emission peaks at 2.72 eV. Of that relaxation, 0.09 eV is the correction for the cell's size, mostly for the ions' polarisation beyond it. The motion and its forces are only those within the cell. By the forces that set off that motion, the phonons' mean energy is 71 meV, and so the Huang–Rhys factor is 6.7. That makes the band 0.43 eV wide at half its height in the cold, and 0.46 eV at 300 K. The two states' parabolas cross 3.9 eV up, which is the classical barrier to capture without light. Any error in HSE06's gap passes into these energies.", "In r²SCAN the lowest state at a charge of −1 came from the proton's own structure, and lies 0.60 eV below the best from the other starting structures. From +1 to that state the H stays bonded to O, and the highest filled orbital then has its largest share, 13%, on one W.", "At a charge of 0 the electron is loosely trapped. In our tests such ones came out up to 1.1 eV deeper than in HSE06, so that charge's energy and levels aren't settled. H is bonded at −1 as it is at +1, so it isn't a hydride there, and the two electrons are on the host.", "These numbers aren't settled, and are only for information. The charges that came out stable are +1, 0 and −1. With the Fermi level at the valence-band top, the formation energy came out at 1.29 eV at a charge of 0. A localised carrier's energy is from an orbital of the distorted cell without it, and moves with its band edge from r²SCAN to HSE06. Counted from the valence-band top, the runs put the level (+1/0) at 3.20 eV and the level (0/−1) at 3.38 eV.", "H₂ is taken as no richer than at 1000 K and 1 bar, and all else is at 0 K. Steam and hydrogen's other gaseous compounds are counted only as solids at 0 K, so in a crystal that hydrogen reduces easily the true formation energy is higher. With the Fermi level less than 1.91 eV above the valence-band top its energy is below zero, so it would form until it had pushed the Fermi level back.", "The remaining notes are on the crystal's structure and ground state.", "Without spin–orbit coupling, a wide gap in r²SCAN of an oxide of Bi is typically within about 10% of the measured edge of absorption."]}, "run_times": {"this_property": ["Our DFT code, r²SCAN single point (52 atoms, 18 k-points): 34 s on 4 vCPUs (AMD EPYC).", "Our DFT code, HSE06 single point with band energies (52 atoms, 18 k-points, bands at 4 k-points): 5.3 min on 32 vCPUs (AMD EPYC).", "Our DFT code, r²SCAN single point with band energies (52 atoms, 30 k-points, bands at 4 k-points): 18 s on 16 vCPUs (AMD EPYC).", "Our DFT code, r²SCAN DFPT Γ-point phonons, permittivity and Born charges with their ground state (52 atoms, 24 k-points, further k-points of its own for the field's response): 6.8 min on 16 vCPUs (AMD EPYC).", "pydefect, finite-size charge corrections, 16 runs: 3 to 7 s each on 4 vCPUs, summing to 72 s.", "Its runs, timed or not, include those on the perfect crystal, and any on an element, but not those behind its hull of competing phases."]}}